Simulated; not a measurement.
{"formula": "In4Te3", "space_group": "Pnnm", "property": "the band gap in LAK, TASK, mTASK or HLE17, semilocal stand-ins for a hybrid", "method": {"name": "a meta-GGA made for gaps, starting from the crystal as relaxed in r²SCAN+rVV10", "program": "VASP 6.6.1", "settings": {"functional": "mTASK"}, "run_in": "mTASK", "in_general": "Each meta-GGA is self-consistent on the ground state's structure and magnetic order, without spin–orbit coupling. Against measured gaps, our mean signed errors for s–p semiconductors and for insulators over 4.5 eV were: TASK +0.1 and −0.5 eV, mTASK +0.4 and +0.5, LAK −0.2 and −2.4, HLE17 −0.3 and −1.7, and r²SCAN −0.6 and −2.5. All were low for oxides with empty d shells, and TASK averaged −0.7 in oxides and fluorides. VASP gives the levels, and our own scripts find the band edges. Any check in GPAW calls Libxc through a wrapper of our own for LAK and HLE17, and makes some of its PAW files afresh."}, "values": {"band_gap_in_mTASK_in_eV": 0.6, "excess_of_the_least_direct_gap_over_the_band_gap_in_mTASK_in_eV": 0}, "structure": {"cell": {"a": 12.838, "b": 15.713, "c": 4.454}, "sites": [["In", "4g", 0.0257, 0.1852, 0], ["In", "4g", 0.1063, 0.4292, 0], ["In", "4g", 0.1456, 0.0375, 0], ["In", "4g", 0.1554, 0.7145, 0], ["Te", "4g", 0.3525, 0.4241, 0], ["Te", "4g", 0.3598, 0.0961, 0], ["Te", "4g", 0.3628, 0.7758, 0]], "relaxed_in": "r²SCAN+rVV10", "starting_structure": "a measured one from the Crystallography Open Database"}, "notes_on_the_results": {"notes": ["Band gap in mTASK, by VASP, on the structure that r²SCAN+rVV10 gave: 0.60 eV, direct, at Γ.", "Band gap in r²SCAN+rVV10 itself, by our DFT code in the ground state: 0.33 eV, direct, at Γ."]}, "run_times": {"this_calculation": ["VASP, mTASK ground state and band-edge search (28 atoms, 24 k-points): 2.3 h on 16 vCPUs (AMD EPYC)."]}}